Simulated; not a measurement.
{"formula": "Ca2(BO3)Cl", "space_group": "P2_1/c", "property": "Bader charges", "method": {"name": "r²SCAN, with Bader's analysis of the density", "program": "our DFT code", "known_error": "In our tests on over 100 crystals, our DFT code's and VASP's mean charges of an element differed by 0.01 e in the median, and by about 0.3 e at most, in perchlorates, where our DFT code's match a calculation with all the electrons."}, "notes": ["A Bader charge is not an oxidation state: in a salt it's usually smaller, and in an alloy it also counts how the atoms share the space.", "Our own script averages the atoms' charges, and gives any maximum of the density on a bond between two like atoms of a non-metal or metalloid to those atoms.", "The remaining notes are on the crystal's structure and ground state.", "The gap in r²SCAN is typically 20 to 30% too narrow, by our tests."], "structure": {"cell": {"a": 3.937, "b": 8.69, "c": 12.383, "beta": 100.43}, "sites": [["Ca", "4e", 0.1703, 0.1205, 0.1169], ["Ca", "4e", 0.2049, 0.6179, 0.1389], ["B", "4e", 0.2095, 0.1337, 0.8442], ["O", "4e", 0.0166, 0.1403, 0.9273], ["O", "4e", 0.2761, 0.2299, 0.2954], ["O", "4e", 0.3013, 0.5098, 0.3117], ["Cl", "4e", 0.3033, 0.6267, 0.9119]], "relaxed_in": "r²SCAN", "starting_structure": "a measured one from the Crystallography Open Database"}, "values": {"mean_charges_e": {"Ca": 1.62, "B": 2.4, "O": -1.6, "Cl": -0.83}, "mean_basin_volumes_Å3": {"Ca": 12.3, "B": 1.6, "O": 16.1, "Cl": 29.5}}, "ground_state": {"method": "r²SCAN", "program": "our DFT code", "energy_above_hull_meV_per_atom": 0, "magnetic_order": "none"}, "run_times": {"this_property": ["Our DFT code, r²SCAN single point with Bader charges (28 atoms, 120 k-points): 20 s on 16 vCPUs (AMD EPYC)."]}}